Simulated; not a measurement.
{"formula": "Ti3O5F", "space_group": "P-1", "property": "a calculation that gave no result", "of": {"calculation": "magnetocrystalline anisotropy", "settings": {"functional": "r2SCAN", "self-consistent": false}}, "method": {"name": "magnetocrystalline anisotropy, for the crystal as relaxed in r²SCAN+U (U = 1.4 eV on Ti)", "program": "dft"}, "notes": ["The remaining notes are on the crystal's structure and ground state.", "The crystal's structure is within 0.1 Å of space group C2/m.", "r²SCAN+U can choose the wrong magnetic order, or give one to a crystal that really has none.", "A U can give moments to a compound with one d electron that really has none, as it does the metal SrVO₃, and VO₂, whose ions really pair.", "With a U, an order of the d orbitals can distort a crystal far more than it really does."], "caution": "The crystal's structure or ground state is in some doubt; see the notes after the results.", "structure": {"cell": {"a": 5.543, "b": 5.564, "c": 7.338, "alpha": 71.07, "beta": 70.71, "gamma": 70.85}, "sites": [["Ti", "1a", 0, 0, 0], ["Ti", "1b", 0, 0, 0.5], ["Ti", "2i", 0.3256, 0.329, 0.1569], ["Ti", "2i", 0.3528, 0.3539, 0.6772], ["O", "2i", 0.0266, 0.6246, 0.677], ["O", "2i", 0.2437, 0.2372, 0.9602], ["O", "2i", 0.3029, 0.6944, 0.0007], ["O", "2i", 0.3641, 0.9751, 0.3276], ["O", "2i", 0.435, 0.4325, 0.3747], ["F", "2i", 0.1135, 0.1072, 0.6953]], "relaxed_in": "r²SCAN+U (U = 1.4 eV on Ti)", "starting_structure": "a calculated one from the Alexandria database"}, "ground_state": {"method": "r²SCAN+U", "program": "dft", "energy_above_hull_meV_per_atom": 20, "magnetic_order": "ferromagnetic", "kind_of_order_is_decided_in_this_method": false}, "notes_on_the_results": {"notes": ["The anisotropy is not settled, since second variation couldn't be solved, and self-consistent runs alone aren't made for an order of so low a symmetry. The finest k-mesh has 245 points, with a smearing of 0.1 eV.", "The remaining notes are on the crystal's structure and ground state.", "The crystal's relaxation began in space group C2/m with 18 atoms in the primitive cell, and didn't keep that symmetry.", "The crystal lies 20 meV per atom above another structure of this formula, one built by analogy with a form of V₃O₅F, in space group Pmn2_1.", "The magnetic order is undecided, since the lowest states are too close to rank with confidence.", "The gap depends on the order: in r²SCAN+U and on the same k-points, another state, with opposed spins and no net moment, has a gap that is 0.15 eV wider."]}, "run_times": {"this_calculation": ["r²SCAN single point with force-theorem magnetic anisotropy, stopped by an error (18 atoms, 80 k-points, spin-polarised): 47 s on 16 vCPUs (AMD EPYC).", "r²SCAN single point, 2 runs (18 atoms, spin-polarised): 36 s (80 k-points) and 67 s (245 k-points) on 16 vCPUs.", "pymatgen, Ewald sums of magnetic dipoles: 1 s on 4 vCPUs (AMD EPYC).", "Together these used 40 vCPU-minutes."]}}